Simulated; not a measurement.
{"formula": "La2InGa4Al3", "space_group": "P-4m2", "property": "electric field gradients and quadrupole couplings", "method": {"name": "r²SCAN", "program": "dft", "known_error": "In our tests on 74 crystals, 83 quadrupole couplings of various elements lay typically 10% from the measured ones, and within 25% four times in five, though small ones can be far off."}, "notes": ["The gradients are for atoms at rest. Vzz is the tensor's principal value of largest size. A coupling is the size of eQVzz/h, for the isotope's tabulated quadrupole moment Q (Stone, IAEA, INDC(NDS)-0833, 2021). A site's number counts its element's sites in the structure's order.", "Spin–orbit coupling is left out, which can move the gradients at and beside In. In our tests it moved some heavy elements' by next to nothing, and Bi's in Bi₂Se₃ by over half."], "caution": "Some of these results are doubtful; see the notes after them.", "values": {"sites": {"La": {"Vzz_1e21_V_per_m2": 2.6, "asymmetry": 0.22, "isotope": "139La", "quadrupole_coupling_size_MHz": 12.9, "highest_NQR_line_MHz": 2.76}, "In": {"Vzz_1e21_V_per_m2": -7.34, "asymmetry": 0.0, "isotope": "115In", "quadrupole_coupling_size_MHz": 137, "highest_NQR_line_MHz": 22.8}, "Ga1": {"Vzz_1e21_V_per_m2": -6.8, "asymmetry": 0.0, "isotope": "69Ga", "quadrupole_coupling_size_MHz": 28.1, "highest_NQR_line_MHz": 14.1}, "Ga2": {"Vzz_1e21_V_per_m2": -6.81, "asymmetry": 0.0, "isotope": "69Ga", "quadrupole_coupling_size_MHz": 28.2, "highest_NQR_line_MHz": 14.1}, "Ga3": {"Vzz_1e21_V_per_m2": 1.29, "asymmetry": 0.48, "isotope": "69Ga", "quadrupole_coupling_size_MHz": 5.32, "highest_NQR_line_MHz": 2.76}, "Al1": {"Vzz_1e21_V_per_m2": -1.82, "asymmetry": 0.0, "Vzz_axis": "along c", "isotope": "27Al", "quadrupole_coupling_size_MHz": 6.45, "highest_NQR_line_MHz": 1.93}, "Al2": {"Vzz_1e21_V_per_m2": -0.24, "asymmetry": 0.18, "Vzz_axis": "along c (towards a neighbouring Ga)", "isotope": "27Al", "quadrupole_coupling_size_MHz": 0.84, "highest_NQR_line_MHz": 0.25}}}, "structure": {"cell": {"a": 4.526, "c": 10.493}, "sites": [["La", "2g", 0, 0.5, 0.2631], ["In", "1a", 0, 0, 0], ["Ga", "1c", 0.5, 0.5, 0.5], ["Ga", "1d", 0, 0, 0.5], ["Ga", "2g", 0, 0.5, 0.8576], ["Al", "1b", 0.5, 0.5, 0], ["Al", "2g", 0, 0.5, 0.6199]], "relaxed_in": "r²SCAN", "starting_structure": "a calculated one from the Alexandria database"}, "ground_state": {"method": "r²SCAN", "program": "dft", "energy_above_hull_meV_per_atom": 64, "magnetic_order": "none"}, "notes_on_the_results": {"notes": ["By Löwdin's projections, Al1's p orbital along the axis of Vzz holds 0.73 electrons, and the two across it 0.60 each on average; Al2's p orbital along the axis of Vzz holds 0.71 electrons, and the two across it 0.70 each on average. These counts move charge from anions to cations, so they compare only between sites with like neighbours, and to about 0.03 electron. In our tests an imbalance of under 0.2 electron followed the gradient poorly.", "At La, In, Ga1, Ga2 and Ga3, a coarser mesh of k-points may change the gradient by up to a quarter, or by 0.04 × 10²¹ V/m² where it is small."]}, "run_times": {"this_property": ["r²SCAN single point with electric field gradients (10 atoms, 1,960 k-points): 23 s on 16 vCPUs (AMD EPYC).", "r²SCAN single point with electric field gradients (10 atoms, 864 k-points): 30 s on 4 vCPUs (AMD EPYC).", "r²SCAN single point (10 atoms, 432 k-points): 22 s on 4 vCPUs (AMD EPYC).", "Together these used 9.6 vCPU-minutes."]}}